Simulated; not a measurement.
{"formula": "CdSb", "space_group": "Pbca", "property": "the elastic constants, and the bulk, shear and Young's moduli", "method": {"name": "small strains, starting from the crystal as relaxed in PBEsol", "program": "our DFT code", "run_in": "PBEsol", "as_run": ["Our DFT code strained the relaxed crystal, in PBEsol."], "in_general": "The cell is strained slightly along each independent direction, its atoms are relaxed, and the elastic constants are read from the stresses, in the ground state's own method and magnetic order. The moduli are Hill's means for a dense polycrystal at 0 K. They say how a perfect crystal gives at first, and nothing of when it yields or breaks. Our DFT code, VASP or ABINIT gives the forces and stresses, and our own scripts fit the constants to them. Outside our DFT code they also relax the atoms, and they correct VASP's stress for its cutoff."}, "notes": ["Our DFT code strained the relaxed crystal, in PBEsol."], "structure": {"cell": {"a": 6.439, "b": 8.256, "c": 8.544}, "sites": [["Cd", "8c", 0.0452, 0.1197, 0.1324], ["Sb", "8c", 0.14, 0.5745, 0.8951]], "relaxed_in": "PBEsol", "starting_structure": "a measured one from the Crystallography Open Database"}, "values": {"bulk_modulus_in_GPa": 48, "shear_modulus_in_GPa": 20, "Young's_modulus_in_GPa": 52}, "notes_on_the_results": {"notes": ["Elastic constants in GPa (atoms relaxed under strains of about 1%, x along a and y in the plane of a and b): C₁₁ = 70.8, C₁₂ = 36.9, C₁₃ = 30.9, C₂₂ = 81.7, C₂₃ = 34.3, C₃₃ = 74.3, C₄₄ = 13.0, C₅₅ = 24.9, C₆₆ = 21.0.", "A polycrystal, by Hill's mean: bulk modulus 47.7 GPa, shear modulus 19.6 GPa, Young's modulus 51.7 GPa, Poisson's ratio 0.32."]}, "run_times": {"this_calculation": ["Our DFT code, PBEsol relaxation in a fixed cell for the elastic constants, 7 runs (16 atoms, 704 k-points): from 59 s (3 steps) to 3.9 min (6 steps) on 16 vCPUs, summing to 20 min.", "Our DFT code, PBEsol single point for the elastic constants (16 atoms, 704 k-points): 31 s on 16 vCPUs (AMD EPYC).", "Together these used 5.3 vCPU-hours."]}}